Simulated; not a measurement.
{"formula": "IrZn3", "space_group": "I4/mmm", "property": "Bader charges", "method": {"name": "r²SCAN, with Bader's analysis of the density", "program": "our DFT code", "known_error": "In our tests on over 100 crystals, our DFT code's and VASP's mean charges of an element differed by 0.01 e in the median, and by about 0.3 e at most, in perchlorates, where our DFT code's match a calculation with all the electrons."}, "notes": ["A Bader charge is not an oxidation state: in a salt it's usually smaller, and in an alloy it also counts how the atoms share the space.", "Our own script averages the atoms' charges, and gives any maximum of the density on a bond between two like atoms of a non-metal or metalloid to those atoms.", "Electrons between the atoms, as in an electride, count as an atom's unless the density has a maximum there.", "The values leave out spin–orbit coupling."], "values": {"mean_charges_e": {"Ir": -1.04, "Zn": 0.35}, "mean_basin_volumes_Å3": {"Ir": 19.8, "Zn": 11.5}}, "structure": {"cell": {"a": 3.785, "c": 15.154}, "sites": [["Ir", "4e", 0, 0, 0.1222], ["Zn", "4c", 0, 0.5, 0], ["Zn", "4d", 0, 0.5, 0.25], ["Zn", "4e", 0, 0, 0.3733]], "relaxed_in": "r²SCAN", "starting_structure": "a calculated one from the Alexandria database"}, "ground_state": {"method": "r²SCAN", "program": "our DFT code", "energy_above_hull_meV_per_atom": 10, "magnetic_order": "none"}, "run_times": {"this_property": ["Our DFT code, r²SCAN single point with Bader charges (8 atoms, 800 k-points): 31 s on 4 vCPUs (Intel Xeon)."]}}